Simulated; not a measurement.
{"formula": "Sc5Ge3", "space_group": "P6_3/mcm", "property": "the formation energy and the cohesive energy", "method": {"name": "the RPA on formation and cohesion, starting from the crystal as relaxed in r²SCAN", "program": "VASP 6.6.1", "as_run": ["VASP calculated the energy by the RPA, with exact exchange, on r²SCAN's orbitals, for the structure that r²SCAN relaxed, and moved no atom."], "by_quantity": ["formation energy, cohesive energy: RPA"], "in_general": "Exact exchange plus correlation in the random-phase approximation (RPA), on r²SCAN's orbitals, for the relaxed crystal, its elements and most free atoms, without vibrations. It takes metals and magnets. In our tests it missed 41 measured formation enthalpies by 0.05 eV per atom on average, and r²SCAN by 0.07. Twelve light insulators' cohesive energies were 0.1 to 0.4 eV per atom below the measurements in Goldzak et al. (2022). VASP gives the exchange and correlation energies. In a second check, our DFT code repeats them for the crystal and most elements, but no free atom. Our own scripts combine and extrapolate runs with several cutoffs, k-meshes, boxes and frozen cores.", "caveats": ["The error is judged from the changes with the k-mesh and from tests against a second program. The cohesive energy's error also has an allowance for the free atoms, which is largest, and partly a guess, for an open d shell. Both errors leave out the RPA's own error.", "The RPA's orbitals, r²SCAN's and not PBEsol's, were chosen here partly because they matched measured energies and volumes slightly better, in tests that may have included this crystal."]}, "notes": ["VASP calculated the energy by the RPA, with exact exchange, on r²SCAN's orbitals, for the structure that r²SCAN relaxed, and moved no atom.", "The exact exchange has a correction for the frozen outer core of Ge, from separate runs with and without those shells in the valence.", "The error is judged from the changes with the k-mesh and from tests against a second program. The cohesive energy's error also has an allowance for the free atoms, which is largest, and partly a guess, for an open d shell. Both errors leave out the RPA's own error. Between two forms of one formula the elements cancel, which usually leaves an error of 0.01 to 0.025 eV per atom. The calculations went as far as 24 k-points for Sc₅Ge₃, with reduced cutoffs on the finest mesh."], "structure": {"cell": {"a": 7.936, "c": 5.902}, "sites": [["Sc", "4d", "1/3", "2/3", 0], ["Sc", "6g", 0.2412, 0, 0.25], ["Ge", "6g", 0.607, 0, 0.25]], "relaxed_in": "r²SCAN", "starting_structure": "a calculated one from the Materials Project"}, "values": {"formation_energy_by_the_RPA_in_eV_per_atom": -0.89, "cohesive_energy_by_the_RPA_in_eV_per_atom": 4.8}, "notes_on_the_results": {"notes": ["Formation energy by the RPA: −0.89 ± 0.04 eV per atom, from hcp Sc (space group P6_3/mmc) and Ge (space group Fd-3m), whose energies were found beforehand. Solid Sc and Ge are as r²SCAN+rVV10 relaxed them.", "r²SCAN itself gives a formation energy of −0.919 eV per atom. From the RPA's forms of the elements, without the false moments that it gives metallic Sc, it would give about −0.94.", "Cohesive energy by the RPA: 4.80 ± 0.17 eV per atom, from free atoms, without zero-point motion. For comparison, it gives 3.9 ± 0.3 for hcp Sc and 3.87 for Ge, in eV per atom.", "r²SCAN itself gives a cohesive energy of 4.89 eV per atom. On the same structure as the RPA, exact exchange alone gives 1.9 eV per atom."], "on_the_method": {"uncertainty_of_the_calculation": {"formation energy": "0.04 eV per atom", "cohesive energy": "0.17 eV per atom"}}}, "run_times": {"this_calculation": ["Choice of k-meshes: 1 s on 4 vCPUs (Intel Xeon).", "VASP, r²SCAN ground state (16 atoms, 12×12×12 k-mesh): 20 min on 16 vCPUs (AMD EPYC).", "VASP, RPA@r²SCAN total energy with its ground state (16 atoms, 2×2×2 k-mesh, 460 eV cutoff, all bands, 307 eV response cutoff): 10 h on 32 vCPUs (AMD EPYC).", "VASP, EXX@r²SCAN energy with its ground state, 2 runs (16 atoms, 2×2×2 k-mesh): 4.2 to 5.1 min each on 16 vCPUs (AMD EPYC).", "VASP, RPA@r²SCAN total energy at reduced cutoffs with its ground state, 3 runs (16 atoms, 380 eV cutoff, bands to 189 eV, 129 eV response cutoff): from 16 min (2×2×2 k-mesh) to 81 min (24 k-points) on 32 vCPUs, summing to 2.0 h.", "Together these used 396 vCPU-hours."]}}